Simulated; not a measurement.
{"formula": "Ti5Rh6Ge", "space_group": "P2/m", "property": "magnetic ground state among collinear orders", "method": {"name": "r²SCAN", "program": "dft", "known_error": "On metals with no moment on V to Ni or in an f shell in our tests, it told rightly whether a magnet has a net moment or is an antiferromagnet in 4 of 7, gave moments to 7 of 18 that have no magnetic order, and made weak magnets' moments several times too large. Its competing phases and elements may have used any of our builds. Put on one zero, their energies agreed within 0.13 meV per atom in nine of ten, but about one magnetic run in fifty ended in another state."}, "notes": ["The moments are spins alone, and a site's is that within a sphere whose radius is about 0.4 of its atom's shortest bond.", "A label such as Ti2 counts that element's sites, in the structure's order.", "r²SCAN can give a metal moments that are too large, or that the real one lacks, and can choose the wrong order."], "caution": "Some of these results are doubtful; see the notes after them.", "values": {"magnetic_order": "antiferromagnetic", "kind_of_order_is_decided_in_this_method": true, "net_moment_μB_per_formula_unit": 0.0, "site_moments_μB": {"Ti2": [0.46, -0.46], "Ti3": [0.49, -0.49]}, "list_of_orders": [{"order": "the ground state's order (spins opposed in none of the Ti2–Ti3 pairs at 2.94 Å, all of the Ti2–Ti2 pairs at 3.45 Å and all of the Ti3–Ti3 pairs at 4.62 Å)", "energy_meV_per_magnetic_atom": -12.1}, {"order": "spins opposed in none of the Ti2–Ti3 pairs at 2.94 Å, all of the Ti2–Ti2 pairs at 3.45 Å and none of the Ti3–Ti3 pairs at 4.62 Å", "energy_meV_per_magnetic_atom": -11.4}, {"order": "spins opposed in all of the Ti2–Ti3 pairs at 2.94 Å, none of the Ti2–Ti2 pairs at 3.45 Å and none of the Ti3–Ti3 pairs at 4.62 Å", "energy_meV_per_magnetic_atom": -8.4}, {"order": "parallel spins", "energy_meV_per_magnetic_atom": 0}]}, "structure": {"cell": {"a": 4.455, "b": 5.878, "c": 6.786, "beta": 101.57}, "sites": [["Ti", "1a", 0, 0, 0], ["Ti", "2m", 0.3612, 0, 0.6494], ["Ti", "2n", 0.366, 0.5, 0.6537], ["Rh", "2j", 0.5, 0.2486, 0], ["Rh", "4o", 0.1173, 0.2511, 0.3144], ["Ge", "1b", 0, 0.5, 0]], "relaxed_in": "r²SCAN", "starting_structure": "a calculated one from the Alexandria database"}, "ground_state": {"method": "r²SCAN", "program": "dft", "energy_above_hull_meV_per_atom": 23}, "notes_on_the_results": {"notes": ["By their coarse meshes of k-points, the list's energies can be several meV off.", "Spins are parallel out to 2.94 Å, and opposed in all of the Ti2–Ti2 pairs at 3.44 Å and in all of the Ti3–Ti3 pairs at 3.50 Å. The spins form alternating (101) layers, 3.4 Å apart.", "This is the lowest state found from 35 collinear starts. The list's distances and energies, per magnetic atom, are from rougher runs with fewer k-points, on the structure relaxed from parallel spins. With the two compared states relaxed and with the full k-points, this state lies 12.3 meV per magnetic atom below parallel spins. The list leaves out further states, from −7.8 up. The atoms that count as magnetic here are 4/5 of the Ti."]}}